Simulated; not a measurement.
{"step": "Si3H8* + F* → SiH3SiH2SiH2* + HF*", "covered_by": "F*, 12 in the cell, or 12.3 a nm²", "face": "CsCl-type RuSi(110)", "about": "Part of a network of reactions for the thermal atomic layer deposition of RuSi on itself. The slab was cut from the crystal at rev-vdW-DF2's lattice (a = 2.931 Å), and is 6.3 Å thick, with its lowest 50% of atoms held and Ru and Si outermost. In rev-vdW-DF2 it had the lowest surface energy of 8 endings of 5 low-index faces that aren't polar, each in its smallest cell, at chemical potentials midway between those of the film's equilibria with its two neighbouring solids. In rev-vdW-DF2's tests of this slab with Cl, CO and an adatom, a finer k-mesh than the energies' moved an energy of adsorption by up to 0.03 eV (1.5%), a wider cell (where the site was the same) by 0.02 eV (1.1%), and more held layers by 0.04 eV (2.2%), where the percentages are of those energies' mean size. The film is taken to be this form of the crystal, though it may grow in another, or be amorphous.", "method": "Plane-wave PAW DFT in our DFT code. rev-vdW-DF2 made the structures and vibrations, from starts that learned potentials proposed, and r²SCAN+rVV10, optB88-vdW and RPBE are single points on those structures. optB88-vdW is close kin to rev-vdW-DF2, so their agreement shows little. RPBE has no dispersion, so it binds large fragments too weakly, to the slab and to each other. A star marks what is adsorbed. Energies are electronic, with no zero-point energy unless they say so. PET-MAD ran with D3 dispersion. The slab is Ru32Si32, with its lowest 32 atoms held, in a cell of 0.97 nm² by 25 Å, with a dipole correction. Its k-mesh is 2×2 shifted for structures and 3×3 for energies, which are extrapolated from a Gaussian smearing of 0.2 eV. Each energy had a search for lower electronic states. rev-vdW-DF2's also tested for a magnet, and the other methods have spin only where it found one. In a bond or a structure the slab's atoms are marked (s) and the layer's (l), and z is from the slab's highest atom under the layer alone. Atoms count as bonded within 1.22 times the sum of their covalent radii plus 0.1 Å, and hollows of different stacking aren't told apart. Wavenumbers are with the slab held still, so by the reduced mass the stretch of a bond to one of its atoms is too low, by up to about half where that atom is much the lighter. The layer is held still too, so the stretch of a heavy atom's bond to one of its light atoms can be several times too low. The layer's copies are spectators, and whatever the equation names is added to them. Every structure has that same count, which stay whole on the slab but are arranged anew, and its energy is taken against the layer alone, as its own search arranged it, which needn't be the lowest way. What is added can squeeze the spectators into the rest of a small cell, which can cost more than on a wide face at this coverage. Only a metal atom that is added, bare or in a complex, may bond to spectators, and not if one of its ligands is their like. Any other bond to one counts as another species, and so as another step. Whether such a layer would form, or last at a process's temperature, isn't tested here. Each reactant and product is at its lowest found, in a cell of its own with the whole layer. But Si3H8* was sought by landing the free molecule, so a lower form may lie behind a barrier. A path may pass through such a form, and the values still count from the given one.", "the_layer_alone_in_rev-vdW-DF2": {"copies_by_their_bonds": {"F to 1 Si": 10, "F to 1 Ru and 1 Si": 2}, "it_rebuilds_the_face": "It moves atoms of the slab by up to about 1.7 Å."}, "search": "The learned potential PET-MAD began 36 scans and 80 guesses with the bonds half made, tried tops in 144 further arrangements of the spectators, and refined the lowest. A further search put DFT's top on the clean face among the spectators. DFT tried only the lowest few paths, and a lower one may exist. Moves between sites, of the spectators too, are taken to be faster than the step.", "known_errors": ["Against 15 barriers of small molecules on Ru, Rh, Ir and NiAl, derived from measurements (three are those of functionals that match molecular beams, one of them RPBE), the mean absolute error was 0.41 eV (46% of the mean size) in rev-vdW-DF2, 0.50 (55%) in r²SCAN+rVV10, 0.35 (39%) in optB88-vdW and 0.16 (18%) in RPBE. On average rev-vdW-DF2 put the 7 from the gas 0.56 eV (77%) too low, the 5 splittings on the surface 0.29 eV (31%) too low and the 3 recombinations 0.28 eV (22%) too high. In rev-vdW-DF2, 29 differences between them of over 0.2 eV (0.87 on average) were 58% off, and 86% had the right sign. So rev-vdW-DF2 missed our pass mark (0.2 eV and 25%, with differences under 50% off and 85% right in sign). RPBE met it. Trends between faces are barely tested. No measured case had a halogen, a precursor or a large ligand, or was on Mo or a silicide.", "That check is of clean faces. Among spectators only two values were checked, water's binding among O on Ru and CO's barrier to burning among O on Rh (with 0.44 of a layer, against the measured 0.5), and the mean absolute error was 0.18 eV (20% of the mean size) in rev-vdW-DF2, 0.33 (37%) in r²SCAN+rVV10, 0.18 (21%) in optB88-vdW and 0.27 (30%) in RPBE. These are too few for a pass.", "A lower arrangement may exist. A fragment that is no step's reactant has seldom had such a start.", "Of 161 random states and tops on covered faces, a search twice as long from another seed found one lower by over 0.1 eV for 29 (18%), by 1.12 eV at most, and only a higher one for 25. It found one for 1 of the 2 that had none.", "In 14 random cases with no spin in the narrower cells, VASP's r²SCAN+rVV10 gave the saddles' heights over their two ends within 0.008 eV of this program's on average (1.0% of their mean size), and 0.04 eV at worst."], "outcome": "The top is a saddle that was converged on DFT's forces, with a negative curvature along its mode. DFT relaxations from its two sides gave the structures before and after it. Those could stop at 0.05 eV/Å, so either may be a shelf and no true minimum.", "top_above_the_reactants_eV": {"covered": {"r²SCAN+rVV10": 1.0, "optB88-vdW": 2.47, "RPBE": 2.74}, "clean": {"rev-vdW-DF2": 1.33, "r²SCAN+rVV10": 1.49, "optB88-vdW": 1.46, "RPBE": 1.39}}, "top_above_the_products_eV": {"covered": {"rev-vdW-DF2": 1.57, "r²SCAN+rVV10": 1.53, "optB88-vdW": 1.94, "RPBE": 1.67, "range": "0.41 eV, 24% of their mean size (0.41 eV without RPBE)"}, "clean": {"rev-vdW-DF2": 0.32, "r²SCAN+rVV10": 0.37, "optB88-vdW": 0.31, "RPBE": 0.57}}, "reaction_energy_eV": {"covered": {"r²SCAN+rVV10": -0.53, "optB88-vdW": 0.52, "RPBE": 1.06, "signs": "differ"}}, "rise_of_the_top_from_the_clean_face_eV": {"rev-vdW-DF2": 3.34, "r²SCAN+rVV10": 2.74, "optB88-vdW": 3.72, "RPBE": 4.57, "range": "1.83 eV, 51% of their mean size (0.98 eV without RPBE)", "signs": "agree"}, "rates": {"about": "By transition-state theory, at kT/h over the highest in free energy of the top and the two sides, with no tunnelling, diffusion or count of equivalent paths. Where two fragments meet, a constant is per site, and is to be multiplied by both coverages. The adsorbate's atoms vibrate harmonically on a rigid slab, with imaginary modes and those under 50 cm⁻¹ raised to that, which understates the entropy of what is loosely bound. They leave out the layer's own vibrations and the entropy of its arrangements.", "°C": [200, 300, 400], "forward": {"rev-vdW-DF2_zero_point_change_to_the_top_eV": -0.1, "rev-vdW-DF2_prefactor_over_the_top_at_300_°C_per_s": "2.0e+11", "log10_rate_constant_per_s": {"rev-vdW-DF2": [-5.7, -2.7, -0.6], "r²SCAN+rVV10": [1.7, 3.4, 4.5], "optB88-vdW": [-14.0, -9.6, -6.5], "RPBE": [-16.8, -11.9, -8.4], "range": [18.5, 15.3, 12.9], "range_without_RPBE": [15.7, 13.0, 11.0]}}, "backward": {"rev-vdW-DF2_zero_point_change_to_the_top_eV": -0.23, "rev-vdW-DF2_prefactor_over_the_top_at_300_°C_per_s": "4.9e+12", "log10_rate_constant_per_s": {"rev-vdW-DF2": [-1.7, 0.9, 2.7], "r²SCAN+rVV10": [-1.2, 1.3, 3.0], "optB88-vdW": [-5.6, -2.4, -0.1], "RPBE": [-2.8, 0.0, 1.9], "range": [4.4, 3.7, 3.1], "range_without_RPBE": [4.4, 3.7, 3.1]}}}, "in_rev-vdW-DF2": {"apart": {"Si3H8*": "Si to 2 Ru; H to 1 Ru (×2)", "F*": "F to 1 Ru and 1 Si", "HF*": "no bond to the slab", "SiH3SiH2SiH2*": "Si to 2 Ru and 1 Si (×2); Si to 2 Ru and 2 Si; H to 1 Ru and 1 Si"}, "along_the_path": {"before": {"eV_against_the_top_on_the_structures_mesh": -0.29, "parting_Si8–H9_Å": 1.73, "forming_H9–F12_Å": 2.3, "bonded": "Si to 2 Ru and 1 Si; H to 1 Ru (×4); Si to 2 Ru; F to 1 Ru"}, "top": {"eV_against_the_top_on_the_structures_mesh": 0.0, "parting_Si8–H9_Å": 2.26, "forming_H9–F12_Å": 1.36, "bonded": "Si to 2 Ru and 1 Si; H to 1 Ru (×4); Si to 2 Ru; F to 1 Ru"}, "after": {"eV_against_the_top_on_the_structures_mesh": -1.36, "parting_Si8–H9_Å": 4.25, "forming_H9–F12_Å": 0.94, "bonded": "Si to 2 Ru; H to 1 Ru (×3); Si to 2 Ru and 1 Si"}}, "at_the_top": {"bonds_to_the_slab_Å": {"Si1–Ru(s)": [2.48, 2.52], "Si1–Si(s)": [2.89], "H2–Ru(s)": [1.62], "H3–Ru(s)": [1.65], "Si8–Ru(s)": [2.4, 2.77], "H9–Ru(s)": [1.8], "H10–Ru(s)": [1.77], "F12–Ru(s)": [2.12]}, "own_bonds_Å": {"Si1–H3": 1.89, "Si1–H4": 1.49, "Si1–Si5": 2.37, "Si5–H6": 1.49, "Si5–H7": 1.49, "Si5–Si8": 2.33, "Si8–H10": 1.68, "Si8–H11": 1.49}, "bader_charge_e": 0.35, "bader_charges_e": {"Si1": 1.06, "Si5": 1.51, "Si8": 1.29, "F12": -0.6}, "work_function_eV": {"the_layer_alone": 6.92, "with_it": 6.11}, "wavenumbers_cm-1": "801i 139 145 182 201 217 238 252 264 282 398 430 456 463 471 502 531 566 592 631 663 740 790 822 832 848 916 991 1303 1381 1872 1974 2152 2162 2174 2178", "to_the_nearest_spectators_Å": ["H3–F(l) 2.35", "F12–F(l) 2.47", "F12–F(l) 2.50"]}}, "doubts": ["Some of these results are doubtful; see the notes after them."], "notes_on_the_results": {"doubts": ["Si3H8*, with the layer, moves an atom of the slab by about 1.97 Å, so it doesn't simply lie on the face as that was cut.", "In rev-vdW-DF2 3 of 7 starts of Si3H8* didn't stay as they were. The lowest of those moved an atom of the surface by 3.4 Å, 0.07 eV above the given state.", "On PET-MAD 43 of 112 starts of Si3H8* broke up, so it may split where it reaches the slab, as most of those starts put it in a ready hole in the layer. Its state is only the lowest that stayed whole.", "On PET-MAD 82 of 112 starts of Si3H8* on the clean face broke up, so it may split as it lands. Its state is only the lowest that stayed whole.", "F*, with the layer, moves an atom of the slab by about 2.26 Å, so it doesn't simply lie on the face as that was cut.", "HF*, with the layer, moves an atom of the slab by about 2.22 Å, so it doesn't simply lie on the face as that was cut.", "SiH3SiH2SiH2*, with the layer, moves an atom of the slab by about 2.2 Å, so it doesn't simply lie on the face as that was cut.", "In rev-vdW-DF2 2 of 5 starts of SiH3SiH2SiH2* didn't stay as they were. The lowest of those moved an atom of the surface by 2.3 Å, 0.61 eV below the given state, which may be short-lived.", "The top, with the layer, moves an atom of the slab by about 2.09 Å, so it doesn't simply lie on the face as that was cut."]}, "run_times": ["a search for a fragment's layers with the learned potential PET-MAD (84 atoms): 1,757 s on 16 vCPUs (AMD EPYC).", "anneals by molecular dynamics, and relaxations with a learned potential, and not DFT (76 atoms): 115 s on one shared H100.", "relaxations with a learned potential, and not DFT (76 atoms): 3 s on one shared H100.", "rev-vdW-DF2 relaxation of a slab in our DFT code, 5 runs (76 atoms): 64 to 136 s each on 16 vCPUs (AMD EPYC).", "rev-vdW-DF2 single point on a slab in our DFT code, with a search for lower electronic states, 6 runs (76 to 88 atoms): 18 to 651 s each on 16 vCPUs (AMD EPYC, Intel Xeon).", "a search for a fragment's poses with the learned potential PET-MAD (75 atoms): 944 s on 16 vCPUs (AMD EPYC).", "a search for a step's saddles with the learned potential PET-MAD, 3 runs (76 to 88 atoms): 1,540 to 3,861 s each on 16 vCPUs (Intel Xeon).", "a search for a fragment's poses among spectators with the learned potential PET-MAD (87 atoms): 1,933 s on 16 vCPUs (Intel Xeon).", "rev-vdW-DF2 search for a saddle and its ends in our DFT code, with the learned potential PET-MAD choosing the steps, 2 runs (88 atoms): 108 to 627 s each on 16 vCPUs (AMD EPYC, Intel Xeon).", "r²SCAN+rVV10 single point on a slab in our DFT code, with a search for lower electronic states, 3 runs (76 to 88 atoms): 89 to 136 s each on 16 vCPUs (AMD EPYC).", "optB88-vdW single point on a slab in our DFT code, with a search for lower electronic states, 3 runs (76 to 88 atoms): 35 to 61 s each on 16 vCPUs (AMD EPYC, Intel Xeon).", "RPBE single point on a slab in our DFT code, with a search for lower electronic states, 3 runs (76 to 88 atoms): 21 to 31 s each on 16 vCPUs (AMD EPYC).", "rev-vdW-DF2 force constants of an adsorbate by finite differences in our DFT code, 2 runs (88 atoms): 370 to 499 s each on 16 vCPUs (AMD EPYC, Intel Xeon)."]}